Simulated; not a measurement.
{"formula": "CsNaSnO3", "space_group": "Cmcm", "property": "spin–orbit splittings at the band edges", "method": {"name": "r²SCAN with spin–orbit coupling", "program": "dft", "known_error": "In our tests on 11 semiconductors with no atom heavier than tellurium, r²SCAN's split-off energies were typically 5% under the measured ones (in Carrier and Wei, arXiv:cond-mat/0403409), while its gaps are usually too narrow, and its spin splittings have had only one test against measurement (Sakano et al., arXiv:1205.3005)."}, "notes": ["The bands, and so the gap, were made self-consistent with spin–orbit coupling, with no atom moved.", "The crystal has an inversion, which with time reversal keeps every level twofold, so no band's spins are split.", "The remaining notes are on the crystal's structure and ground state.", "The gap in r²SCAN is typically 20 to 30% too narrow, by our tests."], "structure": {"cell": {"a": 6.118, "b": 11.572, "c": 5.837}, "sites": [["Cs", "4c", 0, 0.2311, 0.25], ["Na", "4c", 0, 0.9217, 0.25], ["Sn", "4c", 0, 0.5541, 0.25], ["O", "4c", 0, 0.7212, 0.25], ["O", "8e", 0.2811, 0, 0]], "relaxed_in": "r²SCAN", "starting_structure": "a calculated one from the Open Quantum Materials Database"}, "values": {"r²SCAN_gap_without_the_coupling_eV": 2.53, "r²SCAN_gap_with_the_coupling_eV": 2.49, "valence_top_at": "Γ", "conduction_bottom_at": "Γ", "valence_spin_splitting_meV": 0, "valence_spin_splitting_coefficient_α_eV_Å": 0, "conduction_spin_splitting_meV": 0, "conduction_spin_splitting_coefficient_α_eV_Å": 0}, "ground_state": {"method": "r²SCAN", "program": "dft", "energy_above_hull_meV_per_atom": 48, "magnetic_order": "none"}, "notes_on_the_results": {"notes": ["Without the coupling, neither edge is a threefold level that lies clear of the other bands, so no split-off energy is given.", "The remaining notes are on the crystal's structure and ground state.", "The crystal's relaxation began in space group C2/c with 12 atoms in the primitive cell, and ended within 0.03 Å of the higher symmetry of space group Cmcm."]}, "run_times": {"this_property": ["r²SCAN+SOC single point with band energies (12 atoms, 48 k-points, with a search for the band edges over many further k-points): 17 s on 16 vCPUs (Intel Xeon)."]}}